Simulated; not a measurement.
{"series": "In through openings in monolayer 1H-MoTe₂", "what_changes": "the opening", "about": "These values are gathered from the members' own records, and the series may have further members that aren't given here. A pair of members is compared in the methods that have both. The methods disagree on it if two put it in opposite orders, each by more than any stated margin, and it's otherwise too close to tell if one is within that margin. Signs are counted likewise. A percentage is null where the mean size is within the margin. Agreement between methods doesn't show that they're right.", "quantities": [{"quantity": "the barrier for one neutral atom to pass through, from where it lands on the upper face (0 where it falls into the opening; a low one can hide a deep trap, as it leaves out the energy to get away), in eV", "methods_and_checks": ["Plane-wave PAW DFT in our DFT code, on a neutral, free-standing sheet. r²SCAN+rVV10 (in TaS₂ and NbS₂, rev-vdW-DF2) relaxed the minima and paths, which the learned potential PET-MAD-S 1.6 proposed, and the other functionals are single points at its structures. The barriers are unchecked, as we found no measured one for a metal's passage through a known opening. Against related measurements, mostly on supported sheets or bulk crystals, r²SCAN+rVV10 missed two of our marks. Taking a top under the free atom's energy plus 0.3 eV as passable, it gave 4 of 5 reported outcomes (3 of them inferred with DFT's help), but not the only one that was blocked, Au at bilayer silica. For K on graphene it gave a binding 46% (0.46 eV) stronger, and a height just over 7% lower, than those on graphite, against marks of 25% and 7%. It met our marks on 6 bond lengths in graphene's holes (1.2% off on average; 4 are EXAFS fits of N-doped carbon powders) and on adatoms' sites and magnetism (5 of 6 right, but not Co's site). The search can miss a lower path or minimum. A second one, with other random starts and twice the effort, moved 5 of 58 random cases' barriers by over 0.1 eV: one down by 0.4 eV (53%), and four up by 8 to 14%. Another learned potential led DFT to a barrier over 0.1 eV lower in 2 of 27 (by 4 to 5%), and to such a deeper minimum in 1 of 28 (by 7% of its binding). Cells about twice as large moved 10 barriers by 0.05 eV on average (1.5% of their mean, but 45% of the smallest), and their binding energies by up to 7%, though the cases that depend most on the k-mesh weren't among them. In 4 cases VASP, on the same structures, differed by up to 0.02 eV in the barrier (at most 8%) and up to 0.13 eV in the binding energy (29% of that one)."], "members": [{"member": "O in place of one Te of the upper face", "r²SCAN+rVV10": 3.42, "HSE06+rVV10": 3.35, "rev-vdW-DF2": 3.52, "RPBE": 3.4}, {"member": "no defect", "r²SCAN+rVV10": 2.99, "HSE06+rVV10": 2.58, "rev-vdW-DF2": 3.19, "RPBE": 3.34}, {"member": "one Mo vacancy", "note": "A trap lies on the path, out of which the atom has to climb about 1.9 eV in r²SCAN+rVV10, more than the barrier from above. In r²SCAN+rVV10 the cell's moment is 3 μB at the upper landing and 1 at the top, so the barrier assumes that the spin changes freely on the way. In r²SCAN+rVV10 the opening holds the atom 2.4 eV more tightly than the perfect sheet does, so getting away costs more than passing.", "r²SCAN+rVV10": 0.41, "HSE06+rVV10": 0.51, "rev-vdW-DF2": 0.37, "RPBE": 0.44}, {"member": "one Te vacancy in the upper face", "note": "In r²SCAN+rVV10 the cell's moment is 3 μB at the upper landing and 1 at the top, so the barrier assumes that the spin changes freely on the way.", "r²SCAN+rVV10": 3.7, "HSE06+rVV10": 3.93, "rev-vdW-DF2": 3.49, "RPBE": 3.36}, {"member": "two Te vacancies, one in each face and as close as they can be", "note": "In r²SCAN+rVV10 the cell's moment is 1 μB at the upper landing and 3 at the top, so the barrier assumes that the spin changes freely on the way. In r²SCAN+rVV10 the opening holds the atom 1.3 eV more tightly than the perfect sheet does, so getting away costs more than passing. The top is a crossing of two electronic states, and not a smooth saddle. Other functionals would put that crossing elsewhere, so their single points there are probably too low.", "r²SCAN+rVV10": 1.07, "HSE06+rVV10": 0.47, "rev-vdW-DF2": 1.33, "RPBE": 1.38}], "agreement": {"margin": 0.1, "all methods": {"on_each_member's_sign": {"agree": 5, "disagree": 0}, "on_each_pair's_order": {"agree": 6, "disagree": 0, "too_close_to_tell": 4}}, "HSE06+rVV10 against r²SCAN+rVV10": {"on_each_member's_sign": {"agree": 5, "disagree": 0}, "on_each_pair's_order": {"agree": 9, "disagree": 0, "too_close_to_tell": 1}, "mean_difference": -0.15, "mean_absolute_difference_as_percent_of_the_mean_size": 12.2, "mean_absolute_difference_in_changes_between_members_as_percent_of_their_mean_size": 24.3}, "rev-vdW-DF2 against r²SCAN+rVV10": {"on_each_member's_sign": {"agree": 5, "disagree": 0}, "on_each_pair's_order": {"agree": 9, "disagree": 0, "too_close_to_tell": 1}, "mean_difference": 0.062, "mean_absolute_difference_as_percent_of_the_mean_size": 7.0, "mean_absolute_difference_in_changes_between_members_as_percent_of_their_mean_size": 13.2}, "RPBE against r²SCAN+rVV10": {"on_each_member's_sign": {"agree": 5, "disagree": 0}, "on_each_pair's_order": {"agree": 7, "disagree": 0, "too_close_to_tell": 3}, "mean_difference": 0.066, "mean_absolute_difference_as_percent_of_the_mean_size": 9.1, "mean_absolute_difference_in_changes_between_members_as_percent_of_their_mean_size": 19.1}}}, {"quantity": "the atom's binding energy in the deepest minimum that was found at the opening with the sheet's atoms in their places, from the free atom (positive where it binds), in eV", "methods_and_checks": ["Plane-wave PAW DFT in our DFT code, on a neutral, free-standing sheet. r²SCAN+rVV10 (in TaS₂ and NbS₂, rev-vdW-DF2) relaxed the minima and paths, which the learned potential PET-MAD-S 1.6 proposed, and the other functionals are single points at its structures. The barriers are unchecked, as we found no measured one for a metal's passage through a known opening. Against related measurements, mostly on supported sheets or bulk crystals, r²SCAN+rVV10 missed two of our marks. Taking a top under the free atom's energy plus 0.3 eV as passable, it gave 4 of 5 reported outcomes (3 of them inferred with DFT's help), but not the only one that was blocked, Au at bilayer silica. For K on graphene it gave a binding 46% (0.46 eV) stronger, and a height just over 7% lower, than those on graphite, against marks of 25% and 7%. It met our marks on 6 bond lengths in graphene's holes (1.2% off on average; 4 are EXAFS fits of N-doped carbon powders) and on adatoms' sites and magnetism (5 of 6 right, but not Co's site). The search can miss a lower path or minimum. A second one, with other random starts and twice the effort, moved 5 of 58 random cases' barriers by over 0.1 eV: one down by 0.4 eV (53%), and four up by 8 to 14%. Another learned potential led DFT to a barrier over 0.1 eV lower in 2 of 27 (by 4 to 5%), and to such a deeper minimum in 1 of 28 (by 7% of its binding). Cells about twice as large moved 10 barriers by 0.05 eV on average (1.5% of their mean, but 45% of the smallest), and their binding energies by up to 7%, though the cases that depend most on the k-mesh weren't among them. In 4 cases VASP, on the same structures, differed by up to 0.02 eV in the barrier (at most 8%) and up to 0.13 eV in the binding energy (29% of that one)."], "members": [{"member": "O in place of one Te of the upper face", "r²SCAN+rVV10": 2.08, "HSE06+rVV10": 2.37, "rev-vdW-DF2": 1.83, "RPBE": 1.08}, {"member": "no defect", "r²SCAN+rVV10": 1.27, "HSE06+rVV10": 1.45, "rev-vdW-DF2": 1.15, "RPBE": 0.6}, {"member": "one Mo vacancy", "r²SCAN+rVV10": 3.63, "HSE06+rVV10": 4.03, "rev-vdW-DF2": 3.06, "RPBE": 2.41}, {"member": "one Te vacancy in the upper face", "r²SCAN+rVV10": 2.88, "HSE06+rVV10": 3.32, "rev-vdW-DF2": 2.36, "RPBE": 1.68}, {"member": "two Te vacancies, one in each face and as close as they can be", "note": "In its deepest minimum the guest has taken the site of one Mo, which it has pushed 2.1 Å away. That minimum still counts, as that atom keeps at least half of its bonds. The top is a crossing of two electronic states, and not a smooth saddle. Other functionals would put that crossing elsewhere, so their single points there are probably too low.", "r²SCAN+rVV10": 2.56, "HSE06+rVV10": 3.53, "rev-vdW-DF2": 2.08, "RPBE": 1.23}], "agreement": {"margin": 0.1, "all methods": {"on_each_member's_sign": {"agree": 5, "disagree": 0}, "on_each_pair's_order": {"agree": 9, "disagree": 1}}, "HSE06+rVV10 against r²SCAN+rVV10": {"on_each_member's_sign": {"agree": 5, "disagree": 0}, "on_each_pair's_order": {"agree": 9, "disagree": 1}, "mean_difference": 0.456, "mean_absolute_difference_as_percent_of_the_mean_size": 18.4, "mean_absolute_difference_in_changes_between_members_as_percent_of_their_mean_size": 31.3}, "rev-vdW-DF2 against r²SCAN+rVV10": {"on_each_member's_sign": {"agree": 5, "disagree": 0}, "on_each_pair's_order": {"agree": 10, "disagree": 0}, "mean_difference": -0.388, "mean_absolute_difference_as_percent_of_the_mean_size": 15.6, "mean_absolute_difference_in_changes_between_members_as_percent_of_their_mean_size": 21.2}, "RPBE against r²SCAN+rVV10": {"on_each_member's_sign": {"agree": 5, "disagree": 0}, "on_each_pair's_order": {"agree": 10, "disagree": 0}, "mean_difference": -1.08, "mean_absolute_difference_as_percent_of_the_mean_size": 43.6, "mean_absolute_difference_in_changes_between_members_as_percent_of_their_mean_size": 27.9}}}]}